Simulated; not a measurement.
{"formula": "CsHgAuSe2", "space_group": "Cmme", "property": "band gap", "method": {"name": "HSE06, without phonons or spin–orbit coupling, but for the values that name the coupling", "program": "dft", "known_error": "In our tests on 150 semiconductors to which it gave 1 to 4 eV, HSE06 missed the measured gap by 0.3 eV on average, and was up to about 1 eV too narrow in ionic ones."}, "notes": ["The change that spin–orbit coupling makes to the gap is from HSE06 made self-consistent with it.", "Coordinates of k are in the reciprocal axes of the conventional cell."], "values": {"band_gap_eV": 2.04, "gap_type": "indirect", "valence_top_at": "zone-boundary point k = (0, 0, 0.5)", "conduction_bottom_at": "Γ", "least_direct_gap_eV": 2.32, "least_direct_gap_at": "zone-boundary point k = (0, 0, 0.5)", "band_gap_with_spin_orbit_eV": 2.0, "least_direct_gap_with_spin_orbit_eV": 2.27}, "structure": {"cell": {"a": 6.727, "b": 13.85, "c": 6.566}, "sites": [["Cs", "4g", 0, 0.25, 0.265], ["Hg", "4a", 0.25, 0, 0], ["Au", "4d", 0, 0, 0.5], ["Se", "8m", 0, 0.114, 0.7799]], "relaxed_in": "r²SCAN+rVV10", "starting_structure": "a calculated one, made by putting other elements into a structure from the Materials Project or the Crystallography Open Database and relaxing it with the learned potential PET-OMat"}, "ground_state": {"method": "r²SCAN+rVV10", "program": "dft", "energy_above_hull_meV_per_atom": 1, "band_gap_eV": 1.56, "band_gap_with_spin_orbit_eV": 1.53, "magnetic_order": "none"}, "run_times": {"this_property": ["HSE06 single point with band energies, 2 runs (10 atoms): 16 s (36 k-points, bands at 5 k-points) and 16 s (3×3×3 k-mesh, bands at 1 k-point) on 16 vCPUs.", "HSE06+SOC single point with band energies (10 atoms, 3×3×3 k-mesh, bands at 1 k-point): 2.6 min on 32 vCPUs (Intel Xeon).", "Together these used 91 vCPU-minutes."]}}